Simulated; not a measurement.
{"material": "amorphous Tm₀.₉Hf₀.₁O₁.₅₅ on 4H-SiC", "family": "amorphous insulators on GaN and silicon carbide", "design": {"channel": "4H-SiC", "host": "Tm", "guest": "Hf", "share": 0.1, "nitrogen": 0}, "what": "one cell of amorphous Tm₀.₉Hf₀.₁O₁.₅₅", "formula": "Hf4Tm36O62", "method": "Quenched from the melt with the learned potential PET-MAD, which also gave the vibrations, and relaxed with its cell in r²SCAN (our DFT code). The gap with vibrations is from one snapshot, so its difference from the gap at rest is noisy. A gap is at Γ. It passes over one filled level for every 20 anions, and up to as many empty ones that are spread over fewer than ten atoms. The optical permittivity is from r²SCAN in VASP.", "check_against_measurements": {"summary": "Barriers for holes were compared with 18 photoemission values from three groups, mostly of simple oxides on GaN. A change of insulator within one group's values was 0.63 eV off, against 1.03 eV for predicting no change, but among the metal oxides alone it was hardly better than predicting no change. Barriers for electrons failed the same check (1.6 eV off, no better than no change), and oxynitrides, the interface's own dipole and the other properties are unchecked.", "properties": {"barrier for holes": {"bar": "missed, with an error in a change of 0.63 eV, where 0.5 was allowed and predicting no change gives 1.03", "least_change_taken_as_resolved": "0.65 eV"}}, "failed": {"barrier for electrons": "an error in a change of 1.63 eV, against a bar of 0.50 and 1.60 for predicting no change"}}, "known_limit": "Against 12 measured cases on GaN and SiC, ten of this method's conduction edges were within about 0.8 eV, as often high as low. MgO's was about 3 eV too low, and that of an oxide of Al and Ti 1.5 eV too high. So a change in the barrier for electrons between insulators was no better than predicting none. Where our DFT code holds a lanthanide's 4f shell in the core, it uses pslibrary's PAW files with an added f projector. That projector was set by agreement with VASP, so a repeat in VASP isn't wholly independent.", "caveats": ["The learned potential treated Tm as Lu. DFT has Tm with its 4f shell in the core, so the edges leave out any 4f levels.", "By our own rule, a cell is partly crystallised if its cations' strongest Bragg peak is over half a perfect crystal's. Glassy ones have 0.15 to 0.4 of it, and some lie between.", "The hybrid's gaps of these glasses can miss those of real films by about 2 eV either way. Silica's is 9.9 eV against a measured 8.9 (Afanas'ev and Stesmans, 2000), and MgO's barriers on GaN are 2.3 eV for holes and 0.1 for electrons, against a measured 1.2 and 2.8 (Supardan and colleagues, 2019)."], "quench_ps": 13.8, "partly_crystallised": false, "density_g_cm3": 9.051, "optical_permittivity_zz": 3.802, "gap_ev": {"r2scan": 4.386, "hse06": 5.401, "dielectric_dependent_pbe0": 6.258, "dielectric_dependent_pbe0_with_vibrations": 6.079}, "cations": {"Hf": {"anions_around": 6.0, "median_bond_angstrom": 2.086}, "Tm": {"anions_around": 6.361, "median_bond_angstrom": 2.245}}, "largest_force_left_ev_angstrom": 0.041, "structure_from_learned_potential": {"lattice_angstrom": [[11.271, 0.0, 0.0], [0.0, 11.271, 0.0], [0.0, 0.0, 11.271]], "sites_fractional": [["Hf", 0.1235, 0.4148, 0.4181], ["O", 0.1515, 0.5881, 0.347], ["Tm", 0.69, 0.3128, 0.8856], ["Tm", 0.5816, 0.773, 0.6367], ["Tm", 0.2296, 0.1196, 0.0218], ["O", 0.7817, 0.3272, 0.3225], ["O", 0.616, 0.7691, 0.1383], ["Tm", 0.1312, 0.0815, 0.7288], ["O", 0.8777, 0.642, 0.6475], ["O", 0.9007, 0.21, 0.1505], ["O", 0.094, 0.5438, 0.0759], ["Tm", 0.0333, 0.175, 0.2854], ["O", 0.7894, 0.149, 0.5959], ["O", 0.0577, 0.9946, 0.1275], ["O", 0.9096, 0.8152, 0.4264], ["Tm", 0.8894, 0.6317, 0.4438], ["Tm", 0.5617, 0.7058, 0.309], ["Tm", 0.6225, 0.1876, 0.4966], ["Hf", 0.2816, 0.7634, 0.6892], ["Tm", 0.0658, 0.5701, 0.6762], ["O", 0.3337, 0.9601, 0.0639], ["Tm", 0.8855, 0.4046, 0.1855], ["O", 0.2767, 0.0374, 0.6226], ["O", 0.4656, 0.5428, 0.3969], ["Tm", 0.631, 0.4397, 0.3564], ["O", 0.6103, 0.9322, 0.8972], ["O", 0.3407, 0.0049, 0.3308], ["O", 0.1148, 0.2816, 0.9844], ["Tm", 0.3146, 0.6488, 0.4347], ["Tm", 0.737, 0.8564, 0.0137], ["O", 0.1971, 0.7563, 0.0943], ["Tm", 0.9364, 0.9027, 0.2417], ["Tm", 0.4119, 0.9641, 0.505], ["Tm", 0.9559, 0.3245, 0.8758], ["O", 0.2224, 0.4908, 0.549], ["Tm", 0.9271, 0.2811, 0.5923], ["O", 0.555, 0.0494, 0.612], ["Tm", 0.8239, 0.9835, 0.5029], ["Tm", 0.222, 0.3562, 0.8267], ["O", 0.9742, 0.4669, 0.5237], ["Tm", 0.5169, 0.3562, 0.1003], ["O", 0.3775, 0.7483, 0.2747], ["O", 0.381, 0.3669, 0.7093], ["Tm", 0.9183, 0.8163, 0.7289], ["O", 0.0907, 0.0408, 0.9059], ["O", 0.7589, 0.6793, 0.9443], ["O", 0.5811, 0.1976, 0.793], ["O", 0.0308, 0.7135, 0.8577], ["Tm", 0.7313, 0.51, 0.6337], ["Tm", 0.6957, 0.0487, 0.7636], ["O", 0.8283, 0.1718, 0.8714], ["O", 0.6545, 0.2452, 0.0594], ["O", 0.6082, 0.3795, 0.5396], ["O", 0.5948, 0.5186, 0.1831], ["O", 0.4355, 0.8594, 0.7208], ["Tm", 0.3631, 0.1964, 0.2994], ["O", 0.2433, 0.826, 0.8577], ["O", 0.2853, 0.3624, 0.3519], ["O", 0.7023, 0.062, 0.379], ["Tm", 0.9265, 0.6021, 0.965], ["Tm", 0.2287, 0.6311, 0.9491], ["O", 0.062, 0.2512, 0.4613], ["O", 0.0997, 0.7513, 0.6257], ["O", 0.7486, 0.8833, 0.6568], ["O", 0.8225, 0.3795, 0.7354], ["O", 0.8008, 0.9915, 0.1355], ["O", 0.1944, 0.1772, 0.2056], ["O", 0.4068, 0.649, 0.6178], ["Tm", 0.4293, 0.8691, 0.9168], ["O", 0.4237, 0.2082, 0.4986], ["Tm", 0.6005, 0.6174, 0.0196], ["Hf", 0.074, 0.6626, 0.2054], ["O", 0.1201, 0.8273, 0.2994], ["Tm", 0.9213, 0.0784, 0.0072], ["O", 0.284, 0.1721, 0.837], ["Tm", 0.0792, 0.8623, 0.9718], ["O", 0.0555, 0.4781, 0.8393], ["O", 0.8857, 0.9147, 0.8992], ["O", 0.4352, 0.6789, 0.9337], ["Tm", 0.7222, 0.1645, 0.2184], ["O", 0.0561, 0.3718, 0.2516], ["O", 0.611, 0.6048, 0.7273], ["Tm", 0.4002, 0.4001, 0.518], ["O", 0.0628, 0.2587, 0.7233], ["O", 0.278, 0.8224, 0.5098], ["O", 0.3632, 0.2573, 0.1051], ["O", 0.7098, 0.596, 0.4447], ["Tm", 0.0938, 0.8895, 0.4869], ["O", 0.3021, 0.4571, 0.9678], ["O", 0.249, 0.598, 0.7656], ["Hf", 0.2786, 0.879, 0.2162], ["O", 0.5599, 0.4478, 0.9315], ["O", 0.9951, 0.9721, 0.634], ["Tm", 0.2032, 0.3728, 0.1242], ["O", 0.5477, 0.2693, 0.2877], ["O", 0.9167, 0.5835, 0.2605], ["O", 0.5419, 0.8192, 0.4602], ["Tm", 0.4449, 0.5358, 0.7888], ["O", 0.8498, 0.4274, 0.9978], ["O", 0.9524, 0.7613, 0.1023], ["Tm", 0.4187, 0.1703, 0.7002], ["O", 0.9778, 0.0251, 0.384]]}, "structure_after_r2scan": {"lattice_angstrom": [[11.122, 0.08, -0.238], [0.08, 11.617, -0.037], [-0.238, -0.037, 11.064]], "sites_fractional": [["Hf", 0.1153, 0.4198, 0.4192], ["O", 0.1254, 0.598, 0.3651], ["Tm", 0.6891, 0.3139, 0.8822], ["Tm", 0.5891, 0.7715, 0.6483], ["Tm", 0.2328, 0.1181, 0.0255], ["O", 0.7851, 0.3169, 0.3358], ["O", 0.6182, 0.7614, 0.1338], ["Tm", 0.1234, 0.0874, 0.7256], ["O", 0.8786, 0.6481, 0.6408], ["O", 0.8955, 0.2122, 0.1461], ["O", 0.1054, 0.5478, 0.083], ["Tm", 0.028, 0.1811, 0.2913], ["O", 0.7889, 0.1465, 0.5965], ["O", 0.0719, 0.9905, 0.1293], ["O", 0.8967, 0.8193, 0.4145], ["Tm", 0.8936, 0.6383, 0.4328], ["Tm", 0.5649, 0.7007, 0.3124], ["Tm", 0.6195, 0.1896, 0.4949], ["Hf", 0.2842, 0.7586, 0.6926], ["Tm", 0.0681, 0.5734, 0.678], ["O", 0.3342, 0.9552, 0.0651], ["Tm", 0.8657, 0.4041, 0.1846], ["O", 0.2507, 0.0235, 0.6021], ["O", 0.4632, 0.5427, 0.39], ["Tm", 0.6283, 0.4342, 0.3555], ["O", 0.6152, 0.9281, 0.8968], ["O", 0.3417, 0.0058, 0.332], ["O", 0.1187, 0.2794, 0.9828], ["Tm", 0.3109, 0.6491, 0.4337], ["Tm", 0.7477, 0.8506, 0.0168], ["O", 0.1972, 0.755, 0.0978], ["Tm", 0.9439, 0.9079, 0.2446], ["Tm", 0.4146, 0.9532, 0.5079], ["Tm", 0.9564, 0.3248, 0.8753], ["O", 0.223, 0.4895, 0.5507], ["Tm", 0.9161, 0.2865, 0.5825], ["O", 0.5506, 0.0524, 0.6113], ["Tm", 0.8208, 0.9819, 0.5002], ["Tm", 0.2247, 0.3545, 0.831], ["O", 0.9666, 0.47, 0.5225], ["Tm", 0.5013, 0.364, 0.0883], ["O", 0.3769, 0.7503, 0.2787], ["O", 0.3818, 0.3654, 0.7121], ["Tm", 0.9211, 0.8157, 0.7262], ["O", 0.0935, 0.0384, 0.9034], ["O", 0.7672, 0.6815, 0.9387], ["O", 0.5798, 0.1922, 0.7971], ["O", 0.0349, 0.7092, 0.8591], ["Tm", 0.7365, 0.5152, 0.6281], ["Tm", 0.6984, 0.0472, 0.7661], ["O", 0.8293, 0.1743, 0.8717], ["O", 0.6499, 0.2592, 0.0605], ["O", 0.6075, 0.3817, 0.5419], ["O", 0.6076, 0.5087, 0.1777], ["O", 0.4368, 0.8571, 0.7223], ["Tm", 0.3605, 0.1963, 0.3041], ["O", 0.2492, 0.8198, 0.862], ["O", 0.2789, 0.3698, 0.3427], ["O", 0.6931, 0.0652, 0.3757], ["Tm", 0.9336, 0.5981, 0.9647], ["Tm", 0.2395, 0.6274, 0.9584], ["O", 0.0641, 0.2608, 0.4649], ["O", 0.1031, 0.7529, 0.6254], ["O", 0.7482, 0.8864, 0.6569], ["O", 0.8202, 0.3793, 0.7299], ["O", 0.8039, 0.996, 0.1337], ["O", 0.1878, 0.1825, 0.2086], ["O", 0.4073, 0.6459, 0.6175], ["Tm", 0.4364, 0.8615, 0.926], ["O", 0.4162, 0.2172, 0.502], ["Tm", 0.6157, 0.6106, 0.015], ["Hf", 0.0705, 0.6678, 0.2062], ["O", 0.1231, 0.8273, 0.3066], ["Tm", 0.9256, 0.0767, 0.0064], ["O", 0.2811, 0.1707, 0.8316], ["Tm", 0.0863, 0.8623, 0.9693], ["O", 0.0577, 0.4762, 0.8398], ["O", 0.8881, 0.916, 0.8981], ["O", 0.4422, 0.673, 0.933], ["Tm", 0.7178, 0.1641, 0.2147], ["O", 0.0443, 0.3753, 0.2497], ["O", 0.6173, 0.6036, 0.7296], ["Tm", 0.3987, 0.4027, 0.5156], ["O", 0.0566, 0.2615, 0.7202], ["O", 0.2854, 0.816, 0.5118], ["O", 0.3614, 0.248, 0.1069], ["O", 0.7122, 0.5919, 0.4352], ["Tm", 0.1096, 0.903, 0.4972], ["O", 0.3119, 0.4509, 0.9832], ["O", 0.252, 0.5968, 0.7703], ["Hf", 0.2757, 0.8801, 0.2185], ["O", 0.561, 0.4479, 0.9238], ["O", 0.9914, 0.9671, 0.6363], ["Tm", 0.1995, 0.3707, 0.1334], ["O", 0.5446, 0.2693, 0.2934], ["O", 0.9084, 0.5843, 0.241], ["O", 0.5478, 0.8128, 0.4665], ["Tm", 0.4473, 0.5352, 0.7827], ["O", 0.8458, 0.4311, 0.9913], ["O", 0.9519, 0.7682, 0.1021], ["Tm", 0.4173, 0.1738, 0.6992], ["O", 0.9794, 0.0301, 0.3886]]}, "run_times": ["r²SCAN and HSE06 on the channel's crystal in our DFT code (8 atoms): 8 s on 16 vCPUs (Intel Xeon).", "melt, quench and vibrations of the glass with PET-MAD, 6 runs (102 atoms): 2,178 to 2,396 s each on 4 vCPUs (AMD EPYC).", "r²SCAN relaxation of the glass in our DFT code, 6 runs (102 atoms): 205 to 801 s each on 16 vCPUs (Intel Xeon).", "levels of the glass in our DFT code, once with HSE06 and twice with dielectric-dependent PBE0, 6 runs (102 atoms): 375 to 832 s each on 16 vCPUs (Intel Xeon).", "melt and quench of the insulator on the channel with PET-MAD, 10 runs (272 atoms): 679 to 2,833 s each on 16 vCPUs (AMD EPYC, Intel Xeon).", "r²SCAN relaxation of the stack in our DFT code, 10 runs (368 atoms): 274 to 863 s each on 16 vCPUs (Intel Xeon)."]}